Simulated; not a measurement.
{"formula": "Al0.938Mo0.062P", "space_group": "F-43m", "property": "random alloy", "of": {"alloy": "Al1-xMoxP", "x": 0.062}, "method": {"name": "r²SCAN on a special quasirandom cell of 64 atoms, at 0 K and without the entropy of mixing; the gap is HSE06's without spin–orbit coupling, from that cell's highest filled level to its lowest empty one", "program": "The DFT code, and icet 4.0 for the arrangement", "known_error": "In our one test on a magnet of a 4d or 5d metal HSE06's gap was about 2 eV wider than the measured one, and in 44 magnetic insulators of 3d metals it missed by 0.7 eV on average."}, "notes": ["The gap is that of one small arrangement, whose outermost levels may lie on a few atoms, so it can differ in a larger cell.", "In our tests two codes' mixing energies differed by up to 1.3 meV per atom, which here would be 0.04 eV in the interaction parameter.", "The cell's spins were started in the antiferromagnetic order that was found for MoP. No other start was tried, so a lower state may exist, and a real alloy's spins may be disordered. The mixing energy is taken from each end member's own lowest state, which for AlP has no moments.", "Without a U, r²SCAN's gap in a compound with moments on an open d shell can be several times too narrow, or missing.", "HSE06 can hold up the moments of an open d shell, and open a false gap in a compound that is really a metal, or make a real gap far too wide.", "r²SCAN can choose the wrong magnetic order for an end member, or give one to a crystal that really has none.", "The cell holds only 2 Mo atoms, so it is a rough stand-in for a random alloy.", "The distances are means over each shared site's 4 nearest atoms.", "Our list of phases has no other structure of this formula, so none was compared."], "caution": "Some of these results are doubtful; see the notes after them.", "structure": {"cell": {"a": 5.484}, "sites": [[{"Al": 0.938, "Mo": 0.062}, "4a", 0, 0, 0], ["P", "4c", 0.25, 0.25, 0.25]], "relaxed_in": "r²SCAN", "starting_structure": "one between the relaxed AlP and MoP, both begun in the structure of AlP, which is a measured one from the Crystallography Open Database"}, "values": {"band_gap_eV": 0.64, "mixing_energy_meV_per_atom": 36.3, "interaction_parameter_eV_per_shared_site": 1.237, "formation_energy_eV_per_atom": -0.654, "net_spin_moment_μB_per_atom": null, "mean_sizes_of_spin_moments_in_atomic_spheres_μB": {"Mo": 1.11}, "density_g_per_cm3": 2.51, "volume_Å3_per_atom": 20.61, "volume_above_vegards_law_percent": 0.4, "mean_nearest_neighbour_distances_Å": {"Al–P": 2.37, "Mo–P": 2.39}}, "ground_state": {"method": "r²SCAN", "program": "dft", "energy_above_hull_meV_per_atom": 89}, "notes_on_the_results": {"notes": ["By a learned potential, MoP would distort in this structure and gain 427 meV per atom. Its energy and volume leave that out, while the alloy's cell was free to distort, so the mixing energy may be too low, and the departure from Vegard's law may be the distortion's.", "Among measured and predicted phases the hull is of AlP (F-43m) and MoP (P-6m2), and lies 53 meV per atom below the end members in this structure, from which the mixing energy is taken.", "The cell's net moment of 0.06 μB per atom doesn't count as a value, since it depends on how this one arrangement shares the atoms between the two directions of spin.", "The structure is the supercell's average, in AlP's symmetry, and the atoms lie up to 0.07 Å from its sites. A learned potential took the relaxation's first steps, and DFT finished it.", "The formation energy is relative to fcc Al, bcc Mo and black P (measured enthalpies start from red P or else from white P, which lies higher)."]}, "run_times": {"this_property": ["The learned potential PET-MAD, first guess at the structure, which DFT may not use, 2 runs (2 atoms): 11 to 13 s each on 4 vCPUs.", "r²SCAN single point, 17 runs: from 2 s (2 atoms, 1,024 k-points) to 58 s (8 atoms, 432 k-points, spin-polarised, light settings) on 4 vCPUs, summing to 5.8 min.", "r²SCAN single point, 3 runs (spin-polarised): from 31 s (4 atoms, 2,916 k-points) to 27 min (64 atoms, 96 k-points) on 16 vCPUs, summing to 28 min.", "r²SCAN relaxation, 11 runs: from 4 s (2 atoms, 6×6×6 k-mesh, 4 steps) to 3.7 min (4 atoms, 500 k-points, spin-polarised, 23 steps) on 4 vCPUs, summing to 11 min.", "r²SCAN relaxation, 13 runs: from 5 s (2 atoms, 13×13×13 k-mesh, 4 steps) to 19 min (64 atoms, 36 k-points, spin-polarised, 4 steps) on 16 vCPUs, summing to 44 min.", "r²SCAN single point with band energies, 4 runs (2 atoms, 6×6×6 k-mesh): from 1 s (bands at 27 k-points) to 3 s (bands at 11 k-points) on 4 vCPUs (Intel Xeon), summing to 8 s.", "r²SCAN single point with band energies, 4 runs (spin-polarised): from 32 s (8 atoms, 588 k-points, bands at 149 k-points) to 33 min (64 atoms, 96 k-points, bands at 45 k-points) on 16 vCPUs, summing to 93 min.", "The learned potential PET-OMat, relaxations of the shaken end members, with the choice of their supercell (64 atoms): 79 s on 4 vCPUs (Intel Xeon).", "icet and the learned potential PET-OMat, search for a special quasirandom structure, and its relaxation to start DFT from (64 atoms): 22 s on 4 vCPUs (Intel Xeon).", "HSE06 single point with band energies, 2 runs (64 atoms, 6 k-points, spin-polarised): 21 min (bands at 5 k-points) and 36 min (bands at 7 k-points) on 32 vCPUs.", "HSE06 single point (64 atoms, 6 k-points, spin-polarised): 22 min on 32 vCPUs (AMD EPYC).", "Together these used 87 vCPU-hours.", "Its runs, timed or not, include those on its pure end members."]}}